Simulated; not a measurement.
{"formula": "BaBi2F8", "space_group": "C2/m", "property": "Seebeck coefficient against doping and temperature", "of": {"carriers": "electrons"}, "method": {"name": "Boltzmann equation at a constant relaxation time, on HSE06's bands with spin–orbit coupling, as our own script fitted them to its levels and r²SCAN's", "program": "The DFT code and BoltzTraP2 26.3.1", "known_error": "In our only tests with gaps over 1 eV in r²SCAN, on three oxides and TiCoSb, whose gaps reach 2.2 eV, it fell short of all 14 measured coefficients, typically by a third."}, "notes": ["BoltzTraP2 interpolated the bands from 253 k-points that symmetry leaves distinct, and misses further points near the edges by about 1 meV.", "Each mass is that of one parabolic band with as many electrons and the same conductivity or Seebeck coefficient.", "While one sign of carrier conducts, the coefficient depends on how the relaxation time changes with energy, and not on its length. The second set of values has scattering in proportion to the density of states, which in doped crystals missed measurements by more, nearly always falling short, and sometimes had the wrong sign.", "Doping only moves the Fermi level in the static crystal's bands, which is crude at 10²¹ per cm³. Phonon drag and polarons are left out, and whether the crystal can be so doped or so heated isn't calculated.", "The remaining notes are on the crystal's structure and ground state.", "Without spin–orbit coupling, the gap in r²SCAN of a compound of Pb, Bi or Po can be far wider than the real one, as it is in PbTe and Bi₂Te₃.", "With spin–orbit coupling a gap in r²SCAN is usually too narrow, so it needn't be nearer the real one than the gap without."], "caution": "Some of these results are doubtful; see the notes after them.", "structure": {"cell": {"a": 7.189, "b": 10.806, "c": 4.374, "beta": 100.86}, "sites": [["Ba", "2a", 0, 0, 0], ["Bi", "4h", 0, 0.3235, 0.5], ["F", "4g", 0, 0.2511, 0], ["F", "4i", 0.3826, 0, 0.2082], ["F", "8j", 0.1857, 0.1365, 0.5649]], "relaxed_in": "r²SCAN", "starting_structure": "a calculated one, made by putting other elements into a structure from the Materials Project or the Crystallography Open Database and relaxing it with the learned potential PET-OMat"}, "values": {"net_doping_per_cm3": [1e+18, 1e+19, 1e+20, 1e+21], "seebeck_coefficient_microvolt_per_K": {"300 K": [-704, -506, -310, -124], "600 K": [-766, -567, -369, -171], "900 K": [-792, -594, -395, -195]}, "seebeck_coefficient_with_scattering_by_density_of_states_microvolt_per_K": {"300 K": [-660, -462, -271, -127], "600 K": [-775, -577, -381, -196], "900 K": [-812, -613, -415, -218]}, "seebeck_coefficient_by_axis_microvolt_per_K": {"best conducting": {"300 K": [-724, -526, -330, -144], "600 K": [-783, -585, -386, -186], "900 K": [-804, -605, -406, -204]}, "second": {"300 K": [-663, -465, -266, -60], "600 K": [-701, -503, -303, -94], "900 K": [-727, -529, -330, -126]}, "third": {"300 K": [-715, -516, -320, -137], "600 K": [-775, -577, -378, -179], "900 K": [-804, -605, -407, -207]}}, "conductivity_over_relaxation_time_1e18_per_ohm_m_s": {"300 K": [0.0086, 0.086, 0.84, 7.3], "600 K": [0.007, 0.07, 0.69, 6.5], "900 K": [0.0063, 0.063, 0.63, 6.0]}, "conductivity_over_relaxation_time_by_axis_1e18_per_ohm_m_s": {"best conducting": {"300 K": [0.017, 0.17, 1.6, 16], "600 K": [0.016, 0.16, 1.6, 16], "900 K": [0.015, 0.15, 1.5, 15]}, "second": {"300 K": [0.0083, 0.083, 0.79, 5.2], "600 K": [0.0044, 0.043, 0.42, 3.0], "900 K": [0.0029, 0.029, 0.28, 2.2]}, "third": {"300 K": [0.00092, 0.0092, 0.091, 0.84], "600 K": [0.00082, 0.0082, 0.081, 0.78], "900 K": [0.00077, 0.0077, 0.077, 0.75]}}, "fermi_level_above_the_conduction_band_bottom_eV": {"300 K": [-0.15, -0.09, -0.03, 0.05], "600 K": [-0.36, -0.24, -0.12, 0.02], "900 K": [-0.57, -0.39, -0.21, -0.01]}, "conductivity_mass_in_electron_masses": {"300 K": [3.3, 3.3, 3.3, 3.8], "600 K": [4.0, 4.0, 4.1, 4.3], "900 K": [4.5, 4.5, 4.5, 4.7]}, "seebeck_mass_in_electron_masses": {"300 K": [5.1, 5.1, 5.1, 4.7], "600 K": [4.1, 4.1, 4.1, 3.7], "900 K": [3.4, 3.4, 3.3, 3.1]}, "highest_power_factor_over_relaxation_time_1e10_W_per_m_K2_s": {"300 K": 12, "600 K": 19, "900 K": 23}, "doping_at_that_power_factor_per_cm3": {"300 K": 5e+20, "600 K": 9e+20, "900 K": 1e+21}, "seebeck_coefficient_at_that_power_factor_microvolt_per_K": {"300 K": -172, "600 K": -184, "900 K": -195}, "gap_of_these_bands_eV": 4.95}, "ground_state": {"method": "r²SCAN", "program": "dft", "energy_above_hull_meV_per_atom": 4, "magnetic_order": "none"}, "notes_on_the_results": {"notes": ["The bands are r²SCAN's, corrected by a fit to HSE06's own levels at 49 k-points. Near the edges the fit misses a point that is left out of it by about 1 meV, on average.", "The bands have a gap of 4.95 eV, against a gap of 4.12 eV in r²SCAN with spin–orbit coupling.", "Within 0.3 eV of their bottom, the conduction bands have minima at the zone-boundary point k = (0, 1, 0.5) (one valley). Here k is in the reciprocal axes of the conventional cell. Valleys with a barrier of under 15 meV between them count as one.", "The values without an axis are for grains of all orientations side by side. In so low a symmetry the axes are the conductivity's principal ones, which are found anew at each doping and temperature. It can conduct under 5% as well along the third as it does at best, so the coefficient there is of little use.", "The highest power factor is sought among the dopings of 10¹⁷ to 10²¹ per cm³ that give the coefficient the carriers' own sign, and leave the Fermi level within 0.5 eV of the gap. At 900 K it is still rising at one of those limits."]}, "run_times": {"this_property": ["r²SCAN+SOC single point with band energies, 5 runs (11 atoms, 72 k-points): from 11 s (bands at 11 k-points) to 70 s (bands at 101 k-points) on 16 vCPUs (Intel Xeon), summing to 2.6 min.", "Gaussian-process model of a hybrid's correction to the bands, 3 runs: 1 to 2 s each on 4 vCPUs, summing to 4 s.", "HSE06+SOC single point with band energies, 2 runs (11 atoms, 24 k-points, light settings): 69 s (bands at 21 k-points) and 74 s (bands at 17 k-points) on 16 vCPUs (Intel Xeon).", "BoltzTraP2, band interpolation and Boltzmann transport (11 atoms, 4 bands, 253 irreducible k-points): 3 s on 4 vCPUs (Intel Xeon).", "BoltzTraP2, band interpolation and search for valleys (11 atoms, 4 bands, 253 irreducible k-points): 2 s on 4 vCPUs (Intel Xeon).", "Together these used 80 vCPU-minutes."]}}